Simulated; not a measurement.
{"reaction": "SiCl3(OiPr) → SiHCl3 + Me2CO", "what": "β-Hydride elimination from OiPr in trichloro(isopropoxy)silane, in the gas", "ligands": {"OiPr": "isopropoxo"}, "about": "Each species is calculated as one uncharged molecule in vacuum, in its lowest form found, whatever its form in a real solid, liquid or vapour. Molecules are chosen to fill series, and some have never been made.", "series": ["β-Hydride elimination from OiPr in MCl3(OiPr), in the gas", "β-Hydride elimination from X in SiCl3X, in the gas", "β-Hydride elimination from OiPr in Si(OiPr)Z3, in the gas"], "method": {"program": "The DFT code, in Gaussian basis sets, with all electrons and scalar relativity (X2C).", "structures": "Shapes, conformers and spins were searched with the learned potential OrbMol-v2. The lowest few of each spin were then relaxed in PBE0-D3(BJ), which also gave the harmonic vibrations. That used x2c-TZVPPall on C and H, and the energies' basis on other atoms.", "energies": "Single points on those structures, each with a search for lower electronic states, in x2c-TZVPPall (quadruple zeta from K on) with added diffuse functions, and with no counterpoise correction. Open shells are unrestricted, and so is a singlet where that lowers it. Each species has the spin that is lowest in ωB97M-V, which is the main method. ωB97M(2) is a double hybrid.", "CCSD(T)": "On restricted Hartree–Fock orbitals, in x2c-TZVPPall, plus MP2's change on going to x2c-QZVPPall with added diffuse functions. Hf to Hg instead have cc-pwCVTZ-PP and cc-pwCVQZ-PP, with core potentials. The valence is correlated, with any shells just under it, and the rest is frozen. It isn't extrapolated to a complete basis.", "thermal_terms": "An ideal gas at 1 bar, of rigid rotors with PBE0-D3(BJ)'s unscaled harmonic vibrations. The entropy of modes under about 100 cm⁻¹ is damped by Grimme's formula. Only one conformer counts, so entropies and free energies of floppy molecules are rough. All the methods share these terms, and the spin–orbit shift.", "charges_and_bond_orders": "Intrinsic charges and spin populations come from the DFT code's own form of intrinsic atomic orbitals, and bond orders are Wiberg–Mayer indices in similar orbitals.", "spin_orbit_coupling": "Only degenerate radicals' first-order lowering is counted, from their PBE0 orbitals, or for a free atom from the DFT code's built-in PBE atom."}, "check_against_measurements": "This kind of step is unchecked, as the check had no such case. On 16 measured enthalpies of reductive elimination (of H2, CH4, SiH4 or a halogen, mostly from groups 13 and 14), ωB97M-V is off by a mean of 11 kJ/mol (3.7%), and passes the marks that were set beforehand.", "check_of_the_search": "Of 139 random reactions that were searched again, with 2.5 times the effort and other random starts, 0 of 263 species and 2 of 32 saddles came out over 4 kJ/mol lower. The largest fall in a barrier was 41 kJ/mol (13%). The reaction enthalpies moved by a mean of 0.1 kJ/mol (0.04%). That leaves out 1 whose repeat hadn't ended.", "products_less_reactants": {"enthalpy_at_298_K_kJ_per_mol": {"ωB97M-V": 164.9, "PBE0-D3(BJ)": 163.6, "r²SCAN-D4": 163.3, "ωB97M(2)": 165.2, "CCSD(T)": 167.8}, "agreement": "The 5 values agree on its sign. They span 5 kJ/mol, or 3% of ωB97M-V's.", "its_parts_kJ_per_mol": {"ωB97M-V electronic energy": 181.8, "spin–orbit shift": 0.0, "PBE0-D3(BJ) zero-point energy": -18.7, "heating to 298 K": 1.9}, "PBE0-D3(BJ)_entropy_at_298_K_J_per_mol_K": 178, "ωB97M-V_Gibbs_energy_at_1_bar_kJ_per_mol": {"298 K": 112, "500 K": 74, "700 K": 37}, "D3(BJ)_dispersion's_part_of_PBE0's_value_kJ_per_mol": 14.3}, "barrier": {"path": "One step, in the reactant's spin, in which a hydrogen moves from the ligand's β carbon to the centre, through a four-membered ring. No other mechanism was searched, and one may be faster.", "search": "It's the lowest found in 16 tries with the learned potential OrbMol-v2, refined in PBE0-D3(BJ). Only the potential's own saddle, which lies close by, was followed downhill to both sides.", "check_against_measurements": "This reaction counts as unchecked, as the check had too few cases like it. A check on 9 measured activation energies (of β-hydride elimination from alkyls of B, Al and Ga, and of the decay of SiH4, Si2H6 and GeH4) missed its marks, as only 5 gave a saddle in PBE0. With ωB97M-V added for such saddles, 9 of the same cases give one, and ωB97M-V is off by a mean of 10 kJ/mol (6.3%), and most on Si2H6, whose saddle lies under its products. Its changes between like molecules are 83% off, and too few are clear for a verdict.", "from_the_separate_reactants_to_the_saddle_without_tunnelling": {"enthalpy_at_298_K_kJ_per_mol": {"ωB97M-V": 287.0, "PBE0-D3(BJ)": 275.6, "r²SCAN-D4": 271.3, "ωB97M(2)": 293.7, "CCSD(T)": 299.0}, "agreement": "The 5 values agree on its sign. They span 28 kJ/mol, or 10% of ωB97M-V's.", "its_parts_kJ_per_mol": {"ωB97M-V electronic energy": 303.2, "spin–orbit shift": 0.0, "PBE0-D3(BJ) zero-point energy": -15.6, "heating to 298 K": -0.6}, "PBE0-D3(BJ)_entropy_at_298_K_J_per_mol_K": -7, "ωB97M-V_Gibbs_energy_at_1_bar_kJ_per_mol": {"298 K": 289, "500 K": 290, "700 K": 291}, "D3(BJ)_dispersion's_part_of_PBE0's_value_kJ_per_mol": -2.7}, "saddle_in_PBE0-D3(BJ)": {"imaginary_wavenumber_cm⁻¹": 463, "breaking": [{"bond": "C–H", "length_Å": 1.687, "order": 0.21}, {"bond": "Si–O", "length_Å": 1.907, "order": 0.36}], "forming": [{"bond": "Si–H", "length_Å": 1.554, "order": 0.57}], "moving_hydrogen's_intrinsic_charge_e": -0.14, "centre's_intrinsic_charge_e": 1.15, "atoms_Å": "Si 0.000 0.000 0.000; Cl 0.855 -0.693 -1.815; Cl -1.968 -0.202 -0.538; Cl 0.869 1.857 0.013; C -0.589 -2.050 2.464; C 0.135 -0.774 2.199; C 1.455 -0.565 2.861; O -0.536 0.252 1.813; H -1.414 -2.180 1.767; H -1.014 -1.948 3.470; H 0.074 -2.914 2.458; H 0.734 -1.191 0.678; H 1.229 -0.320 3.906; H 2.075 -1.459 2.846; H 1.977 0.285 2.426"}}, "rates": {"method": "Transition-state theory for this one path, with no tunnelling or recrossing. It's capped where the step or its reverse would outrun the collisions of hard spheres 5 Å across. It's the forward rate alone, in the high-pressure limit, so a small molecule at a reactor's pressure can be far slower, and a surface far faster. The rates aren't checked against measurements, and an error of 10 kJ/mol changes one 8-fold at 300 °C. The methods share their entropies, whose error can be tenfold too, and isn't in the spread.", "200 °C": {"log10_of_the_rate_per_s": {"ωB97M-V": -19.0, "PBE0-D3(BJ)": -17.8, "r²SCAN-D4": -17.3, "ωB97M(2)": -19.7, "CCSD(T)": -20.3}, "spread_across_methods_in_powers_of_ten": 3.1, "in_ωB97M-V": {"set_by": "the saddle", "ΔH_kJ_per_mol": 287, "log10_of_the_prefactor_of_exp(−ΔH/RT)_per_s": 12.7}}, "300 °C": {"log10_of_the_rate_per_s": {"ωB97M-V": -13.4, "PBE0-D3(BJ)": -12.3, "r²SCAN-D4": -11.9, "ωB97M(2)": -14.0, "CCSD(T)": -14.5}, "spread_across_methods_in_powers_of_ten": 2.5, "in_ωB97M-V": {"set_by": "the saddle", "ΔH_kJ_per_mol": 287, "log10_of_the_prefactor_of_exp(−ΔH/RT)_per_s": 12.8}}, "400 °C": {"log10_of_the_rate_per_s": {"ωB97M-V": -9.4, "PBE0-D3(BJ)": -8.5, "r²SCAN-D4": -8.2, "ωB97M(2)": -9.9, "CCSD(T)": -10.3}, "spread_across_methods_in_powers_of_ten": 2.1, "in_ωB97M-V": {"set_by": "the saddle", "ΔH_kJ_per_mol": 287, "log10_of_the_prefactor_of_exp(−ΔH/RT)_per_s": 12.9}}}, "species": [{"species": "SiCl3(OiPr)", "name": "trichloro(isopropoxy)silane", "formula": "C3H7Cl3OSi", "spin": "singlet", "starts_relaxed": {"by the learned potential": 24, "by DFT, until clearly higher": 3}, "in_PBE0-D3(BJ)": {"bonds_to_the_centre": [{"ligand": "Cl", "count": 1, "distances_Å": {"Si–Cl": 2.019}, "bond_order": 0.92, "relaxed_force_constant_N_per_m": 312, "ligand's_intrinsic_charge_e": -0.29}, {"ligand": "Cl", "count": 2, "distances_Å": {"Si–Cl": 2.036}, "bond_order": 0.88, "relaxed_force_constant_N_per_m": 288, "ligand's_intrinsic_charge_e": -0.31}, {"ligand": "OiPr", "count": 1, "distances_Å": {"Si–O": 1.604}, "bond_order": 0.81, "relaxed_force_constant_N_per_m": 538, "ligand's_intrinsic_charge_e": -0.4}], "angles_degrees": {"Cl–Si–Cl": [107, 110], "Cl–Si–O": [108, 111]}, "centre's_charge_e": {"intrinsic": 1.32, "Bader": 3.06}, "dipole_moment_D": 2.27, "highest_filled_level_eV": -8.84, "orbital_gap_eV": 8.41, "zero_point_energy_kJ_per_mol": 275.1, "entropy_at_298_K_J_per_mol_K": 432, "strongest_harmonic_infrared_bands_[cm⁻¹,km/mol]": [[598, 190], [630, 196], [1088, 341], [1138, 116], [3141, 62]], "atoms_Å": "Si 0.000 0.000 0.000; Cl -0.931 0.906 -1.546; Cl -0.196 1.131 1.682; Cl 1.992 -0.160 -0.392; C 0.220 -3.638 0.498; C -0.284 -2.398 1.197; C -1.479 -2.654 2.084; O -0.673 -1.444 0.190; H 1.075 -3.403 -0.137; H 0.528 -4.385 1.231; H -0.569 -4.064 -0.124; H 0.526 -1.967 1.798; H -1.223 -3.373 2.864; H -2.304 -3.059 1.495; H -1.813 -1.731 2.560"}}, {"species": "SiHCl3", "name": "trichlorosilane (TCS)", "formula": "HCl3Si", "spin": "singlet", "starts_relaxed": {"by the learned potential": 16, "by DFT, until clearly higher": 3}, "in_PBE0-D3(BJ)": {"bonds_to_the_centre": [{"ligand": "H", "count": 1, "distances_Å": {"Si–H": 1.468}, "bond_order": 0.87, "relaxed_force_constant_N_per_m": 304, "ligand's_intrinsic_charge_e": -0.12}, {"ligand": "Cl", "count": 3, "distances_Å": {"Si–Cl": 2.03}, "bond_order": 0.91, "relaxed_force_constant_N_per_m": 300, "ligand's_intrinsic_charge_e": -0.3}], "angles_degrees": {"Cl–Si–Cl": [109, 110], "Cl–Si–H": [109]}, "centre's_charge_e": {"intrinsic": 1.02, "Bader": 2.89}, "dipole_moment_D": 0.8, "highest_filled_level_eV": -9.41, "orbital_gap_eV": 8.99, "zero_point_energy_kJ_per_mol": 37.0, "entropy_at_298_K_J_per_mol_K": 315, "strongest_harmonic_infrared_bands_[cm⁻¹,km/mol]": [[248, 6], [493, 23], [600, 275], [796, 242], [2303, 48]], "atoms_Å": "Si 0.000 0.000 0.000; H 1.067 -0.808 -0.602; Cl 0.618 1.927 0.159; Cl -0.438 -0.725 1.845; Cl -1.654 -0.085 -1.173"}}, {"species": "Me2CO", "name": "acetone", "formula": "C3H6O", "smiles": "CC(C)=O", "spin": "singlet"}], "run_times": ["search over shapes, conformers and spins, with the learned potential OrbMol-v2, 3 runs (5 to 15 atoms): 17 to 61 s each on 4 vCPUs (AMD EPYC, Intel Xeon).", "PBE0-D3(BJ) relaxations and vibrations, in the DFT code (15 atoms): 242 s on 8 vCPUs (AMD EPYC).", "single points in four functionals, with PBE0's charges and bond orders, in the DFT code, 2 runs (15 atoms): 94 to 97 s each on 8 vCPUs (AMD EPYC).", "PBE0-D3(BJ) relaxations and vibrations, in the DFT code, 2 runs (5 to 10 atoms): 15 to 60 s each on 4 vCPUs (AMD EPYC).", "single points in four functionals, with PBE0's charges and bond orders, in the DFT code, 2 runs (5 to 10 atoms): 18 to 29 s each on 4 vCPUs (AMD EPYC).", "CCSD(T) in a triple-zeta basis, and MP2 in a quadruple-zeta one, in the DFT code, 2 runs (15 atoms): 226 to 285 s each on 16 vCPUs (AMD EPYC).", "CCSD(T) in a triple-zeta basis, and MP2 in a quadruple-zeta one, in the DFT code, 2 runs (5 to 10 atoms): 10 to 11 s each on 8 vCPUs (AMD EPYC).", "search for the saddle point, with the learned potential OrbMol-v2 (15 atoms): 192 s on 4 vCPUs (AMD EPYC).", "PBE0-D3(BJ) saddle search and vibrations, in the DFT code (15 atoms): 108 s on 8 vCPUs (AMD EPYC)."]}